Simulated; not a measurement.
{"formula": "Sr2Mg3", "space_group": "Fdd2", "property": "relaxed structure and formation energy", "method": {"name": "r²SCAN", "program": "dft", "known_error": "On alloys and other crystals with few anions or none in our tests, it missed measured formation enthalpies by 0.05 eV per atom and volumes by 1.5% on average. Its competing phases and elements may have used any of our builds. Put on one zero, their energies agreed within 0.13 meV per atom in nine of ten, but about one magnetic run in fifty ended in another state."}, "notes": ["A learned potential took the relaxation's first steps, and DFT finished it. No distortion of lower symmetry was looked for, except any that an order of spins or orbitals brings, so the crystal may be unstable against one.", "The hull is built from a list of measured and predicted phases of these elements, in the same method. Most of those were relaxed by a learned potential and then loosely by DFT, which in a few left the potential's cell as it was.", "The states at the Fermi level are averaged over about 0.1 eV.", "A label such as Mg1 counts that element's sites, in the structure's order.", "The formation energy is relative to fcc Sr (ferromagnetic in r²SCAN, unlike the real metal; the moments lower that metal by about 8 meV per Sr atom) and hcp Mg.", "Our list of phases has no other structure of this formula, so none was compared."], "values": {"formation_energy_eV_per_atom": -0.031, "energy_above_hull_meV_per_atom": 69, "cohesive_energy_eV_per_atom": 1.78, "band_gap_eV": 0.0, "states_at_fermi_level_per_eV_per_atom": 0.78, "unenhanced_sommerfeld_coefficient_mJ_per_K2_per_mol_of_atoms": 1.83, "density_g_per_cm3": 2.33, "volume_Å3_per_atom": 35.43, "magnetic_order": "none", "dimensions_of_bonding": 3, "is_polar": true, "nearest_neighbours_Å": {"Mg–Mg": 3.05, "Sr–Mg": 3.58}, "neighbours": {"Sr": "10 Mg at 3.58 to 4.15 Å and 5 Sr (2 at 4.24, 1 at 4.26 and 2 at 4.35 Å)", "Mg1": "4 Mg (2 at 3.05 and 2 at 3.08 Å) and 8 Sr at 3.82 to 4.15 Å [icosahedron]", "Mg2": "4 Mg (1 at 3.05, 1 at 3.08 and 2 at 3.31 Å) and 6 Sr at 3.58 to 3.74 Å"}, "lowest_mixture_of_other_formulas": [{"formula": "SrMg2", "space_group": "P6_3/mmc", "share_of_atoms": 0.9, "formation_energy_eV_per_atom": -0.111, "structure_is_from": "the Materials Project"}, {"formula": "Sr", "share_of_atoms": 0.1}], "energy_above_that_mixture_meV_per_atom": 69}, "structure": {"cell": {"a": 11.391, "b": 18.467, "c": 6.738}, "sites": [["Sr", "16b", 0.0804, 0.2013, 0], ["Mg", "8a", 0, 0, 0.2213], ["Mg", "16b", 0.0793, 0.1233, 0.4986]], "relaxed_in": "r²SCAN", "before_relaxation": {"source": "a calculated one from the Alexandria database", "space_group": "Fdd2", "cell": {"a": 11.41, "b": 18.469, "c": 6.705}, "sites": [["Sr", "16b", 0.0797, 0.2011, 0], ["Mg", "8a", 0, 0, 0.2158], ["Mg", "16b", 0.0786, 0.1228, 0.4997]]}}, "notes_on_the_results": {"notes": ["The relaxed crystal is itself among the listed phases, one from Alexandria.", "No lower state came from starting with parallel or opposed spins."]}, "run_times": {"relaxation_and_ground_state": ["The learned potential PET-MAD, first guess at the structure, which DFT may not use (10 atoms): 14 s on 4 vCPUs (AMD EPYC).", "r²SCAN single point, 5 runs (10 atoms): from 14 s (84 k-points, light settings) to 46 s (32 k-points, spin-polarised) on 4 vCPUs (AMD EPYC), summing to 2.4 min.", "r²SCAN single point, 5 runs (spin-polarised, light settings): from 13 s (10 atoms, 84 k-points) to 38 s (20 atoms, 48 k-points) on 16 vCPUs (AMD EPYC), summing to 1.8 min.", "r²SCAN relaxation, 2 runs (10 atoms): 18 s (135 k-points, 6 steps) and 22 s (288 k-points, 4 steps) on 16 vCPUs (AMD EPYC).", "r²SCAN single point with band energies (10 atoms, 135 k-points, bands at 110 k-points): 17 s on 16 vCPUs (AMD EPYC).", "Together these used 55 vCPU-minutes."]}}